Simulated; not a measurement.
{"material": "amorphous SiO₂/largely crystalline HfO₂ with an oxide layer of Gd, at 10.9×10¹⁴ cations/cm²", "family": "thinner and thicker dipole layers between amorphous silica and largely crystalline hafnia", "design": {"dopant": "Gd", "codopant": null, "share": 50, "cations": 12}, "added_cations_1e14_per_cm2": {"Gd": 10.88}, "method": "Learned potentials made this structure. NEP89 quenched the two films, and PET-MAD relaxed them, and then, with every mass set to 25 u, melted the middle of the stack at 5000 K, held it at 3200 K for 4.5 ps, cooled it to 1400 K in 9 ps and then to 100 K, and relaxed it. r²SCAN in VASP at 420 eV (PAW, Γ point, dipole correction) then relaxed it for up to 12 steps, towards 0.12 eV/Å. Atoms tagged 0 stayed where the potentials put them, and those tagged 2 moved as one body. A threshold shift is the vacuum step of a blank, which is the same stack with a layer of HfO₂, less this stack's. The learned potential is poor for open 4f shells, so it melted Y in place of Gd, and only the DFT relaxation tells the two apart. There Gd is trivalent, with its 4f electrons held in the core, so their levels are left out of the gap. Our DFT code has no PAW file of Eu, Gd or Yb with 4f in the core, so VASP calculated these cells. The undoped ones are our DFT code's. The blank's layer has as many cations as this one. What HSE06 adds to the blank is taken from a blank with eight. No cell was tested for whether bonds still join the silica to the hafnia.", "check_against_measurements": "At this dose the method failed its check. With La, Al and Y, mean shifts from the blank were 0.37 V off, where predicting no shift gives 0.29, though the three came out in the measured order. From the stack with no layer, which wasn't the check's zero, they were 0.20 V off. The measured values were interpolated or scaled from other doses, and the other elements and quantities are unchecked at this one. Measured with Gd alone, in other stacks: about −0.35 V from a cap of unknown dose, though +0.11 V without the gate's silicon overlayer (Caraveo-Frescas et al., Applied Physics Letters, 2012).", "limits": "There is no silicon channel, gate metal or fixed charge, and the layer was put at the interface by hand. The potentials have no explicit long-range electrostatics. PET-MAD's energies favour large dipoles more than r²SCAN's do, so it probably exaggerates differences between layers. The slab's free faces can set its gap. The melt's height is fixed by an assumed volume for each oxide, which the added thickness mostly repeats.", "note": "This is one small glass. Its step scatters from glass to glass by 0.6 to 1.2 V, depending on the layer, so only the mean of many is a prediction. A state's shares are of its weight inside VASP's PAW spheres, and another division would give other shares.", "zero_of_the_shifts": "The blank only adds HfO₂ to HfO₂, which should shift nothing, yet its vacuum step lies 0.41 ± 0.05 V from that of the stack with no layer, for an unknown cause. So the zero of these shifts is unsure by about that much, and those from the blank were mostly more negative than the measured ones.", "threshold_shift_of_all_cells_V": {"mean": -0.701, "standard_error": 0.078, "cells": 128, "mean_from_the_stack_with_no_layer": -0.291}, "r2SCAN": {"vacuum_step_hafnia_less_silica_eV": -1.696, "slab_gap_eV": 3.66, "highest_filled_state_shares": {"O": 0.91, "Si": 0.0, "Hf": 0.05, "Gd": 0.04}, "lowest_empty_state_shares": {"O": 0.15, "Si": 0.0, "Hf": 0.84, "Gd": 0.01}, "threshold_shift_V": -0.251, "largest_force_left_eV_per_angstrom": 0.134, "dopants": {"Gd": {"effective_coordination_number": 5.83, "oxygen_bond_angstrom": 2.306, "share_of_its_oxygens_on_Si": 0.3, "share_of_its_oxygens_on_Hf": 0.7}}, "Si_O_Si_bridges": 42, "oxygens_on_one_Si": 12, "O_O_bonds": 0}, "structure_from_the_learned_potentials": {"cell_angstrom": [10.5, 10.5, 31.0], "elements": "O O O O O Si O Si O O O O Si O Si O Si O Si O O O O Si O Si Si Si O Si O O O Si O Si Si O Si Si O O Si O O Si O Si O O O O O O O Si Si O O O O Si O O O O O O Si O O Si O O O O Hf O Hf Hf Hf Hf O O O O O O O Hf O O O O O O Hf O Hf Hf O O O O O O Hf O O O O Hf O Hf O O O Hf O Hf O O O O Hf O O O O O Hf Hf Hf O O Hf Hf O O Hf O Hf Hf Hf O Gd Gd O Gd O O O O Gd O Gd O O O Gd O Gd Gd O Gd O O Gd O O Gd O Gd O", "tags": "111010001010100110011111111010010001111111010010001100111010000001000010112111222221212221211121221211112122112121212222221122122212111112112112111111111111111111111111111111", "positions_angstrom": [[3.918, 1.947, 10.228], [2.771, 7.635, 10.007], [5.908, 0.614, 12.95], [7.817, 4.798, 8.167], [1.027, 6.484, 11.497], [1.522, 1.25, 6.416], [5.402, 3.393, 7.91], [4.64, 0.647, 6.548], [7.58, 0.596, 10.994], [2.52, 8.545, 5.596], [4.243, 4.506, 9.986], [1.077, 5.396, 6.897], [4.286, 0.536, 9.569], [9.558, 6.74, 8.128], [8.636, 4.002, 7.011], [9.55, 0.873, 9.414], [2.999, 7.26, 14.378], [3.071, 0.876, 6.302], [10.462, 2.067, 8.77], [4.306, 7.896, 15.194], [1.656, 8.17, 14.613], [7.62, 6.832, 9.943], [4.477, 2.361, 14.501], [10.147, 5.704, 11.589], [9.775, 0.229, 12.215], [2.188, 7.614, 11.53], [6.376, 10.242, 11.64], [1.106, 8.886, 6.314], [1.075, 3.887, 16.78], [4.436, 5.568, 5.915], [0.708, 10.421, 5.854], [0.576, 2.727, 10.199], [4.964, 9.688, 5.914], [10.241, 6.297, 6.709], [1.336, 2.779, 5.811], [8.137, 7.82, 11.141], [3.988, 3.323, 11.075], [6.968, 8.704, 11.957], [5.654, 2.235, 13.432], [9.11, 0.06, 10.744], [3.065, 5.751, 15.046], [9.584, 5.134, 10.174], [2.011, 4.146, 6.443], [1.626, 9.078, 11.757], [1.316, 8.785, 7.94], [4.153, 4.334, 8.395], [2.556, 3.673, 11.737], [5.995, 3.208, 6.386], [0.04, 7.7, 5.931], [4.352, 5.691, 7.536], [3.236, 7.203, 12.735], [9.005, 6.796, 12.126], [7.597, 3.036, 6.28], [9.241, 5.176, 6.042], [2.893, 10.255, 9.419], [1.01, 3.102, 11.763], [0.363, 5.182, 17.508], [9.753, 3.099, 7.752], [9.063, 8.955, 10.436], [5.626, 4.54, 5.521], [3.855, 8.33, 7.835], [4.02, 8.399, 6.206], [4.667, 7.1, 5.469], [5.421, 1.825, 5.782], [1.115, 1.322, 7.962], [5.182, 10.134, 10.579], [2.792, 3.655, 7.796], [5.012, 0.698, 8.132], [2.661, 8.774, 8.858], [3.067, 4.83, 5.401], [5.205, 3.146, 12.128], [8.626, 5.834, 9.097], [9.204, 10.188, 17.606], [7.199, 9.651, 20.693], [2.223, 2.003, 25.597], [2.608, 1.769, 16.898], [3.945, 6.396, 21.036], [2.541, 8.234, 21.518], [7.473, 8.4, 25.17], [2.221, 5.814, 24.075], [0.472, 8.401, 25.173], [0.473, 3.15, 25.172], [7.473, 6.927, 23.782], [9.172, 5.691, 21.998], [0.472, 9.652, 23.588], [0.521, 6.893, 20.557], [0.473, 1.679, 23.783], [5.724, 7.255, 25.596], [0.473, 4.402, 23.59], [7.786, 6.631, 17.879], [9.22, 9.694, 25.544], [9.27, 5.194, 17.111], [2.285, 5.658, 22.005], [4.061, 1.879, 19.297], [9.221, 2.003, 25.596], [4.151, 4.476, 20.303], [3.973, 8.4, 25.174], [7.471, 1.678, 23.782], [3.692, 0.362, 17.893], [5.722, 5.814, 24.074], [6.063, 5.861, 21.871], [2.304, 0.67, 21.905], [5.404, 0.67, 21.938], [6.066, 7.705, 17.576], [2.222, 7.254, 25.599], [0.27, 9.684, 20.276], [5.721, 0.565, 24.072], [9.222, 7.253, 25.598], [5.129, 8.143, 21.443], [3.506, 6.82, 19.149], [3.97, 4.4, 23.591], [8.918, 9.305, 19.455], [7.472, 9.651, 23.587], [0.485, 4.942, 21.173], [3.97, 9.65, 23.589], [0.742, 1.689, 19.122], [2.22, 9.695, 25.547], [2.222, 0.565, 24.073], [0.473, 6.928, 23.783], [9.222, 0.565, 24.071], [5.722, 2.004, 25.597], [5.722, 4.446, 25.549], [7.447, 4.946, 19.413], [9.541, 3.296, 21.102], [7.472, 3.15, 25.173], [3.972, 1.678, 23.784], [0.632, 4.775, 19.107], [3.972, 6.926, 23.786], [7.47, 4.401, 23.589], [2.219, 4.445, 25.55], [7.728, 4.444, 21.274], [9.222, 5.814, 24.074], [7.166, 7.819, 21.614], [9.22, 0.793, 21.935], [9.666, 7.842, 18.283], [0.47, 8.379, 21.837], [3.881, 9.722, 21.376], [9.222, 4.443, 25.546], [7.878, 1.022, 19.252], [7.357, 1.063, 21.157], [5.723, 9.696, 25.546], [0.458, 1.61, 21.032], [7.478, 0.862, 17.181], [3.972, 3.149, 25.174], [6.402, 5.267, 16.976], [0.423, 1.092, 17.005], [6.314, 8.697, 15.71], [7.748, 7.486, 19.767], [4.326, 6.402, 17.059], [7.114, 2.748, 13.996], [6.403, 2.912, 21.019], [1.79, 9.722, 17.398], [1.768, 3.185, 21.098], [2.342, 3.319, 18.752], [7.495, 10.452, 15.335], [5.688, 3.742, 18.715], [8.228, 7.574, 16.002], [10.49, 4.297, 12.352], [3.476, 9.661, 19.455], [10.323, 8.377, 16.175], [8.986, 2.076, 16.135], [1.255, 10.323, 13.327], [1.685, 8.114, 18.948], [10.452, 10.435, 15.053], [7.748, 3.913, 15.907], [6.607, 2.614, 17.153], [9.055, 8.372, 21.957], [2.992, 3.582, 15.503], [3.886, 4.26, 17.402], [1.151, 6.59, 17.198], [8.753, 1.082, 14.089], [1.064, 2.001, 12.947], [4.02, 2.688, 21.562], [5.53, 10.473, 17.178]]}, "structure_after_r2SCAN": {"cell_angstrom": [10.5, 10.5, 31.0], "elements": "O O O O O Si O Si O O O O Si O Si O Si O Si O O O O Si O Si Si Si O Si O O O Si O Si Si O Si Si O O Si O O Si O Si O O O O O O O Si Si O O O O Si O O O O O O Si O O Si O O O O Hf O Hf Hf Hf Hf O O O O O O O Hf O O O O O O Hf O Hf Hf O O O O O O Hf O O O O Hf O Hf O O O Hf O Hf O O O O Hf O O O O O Hf Hf Hf O O Hf Hf O O Hf O Hf Hf Hf O Gd Gd O Gd O O O O Gd O Gd O O O Gd O Gd Gd O Gd O O Gd O O Gd O Gd O", "tags": "111010001010100110011111111010010001111111010010001100111010000001000010112111222221212221211121221211112122112121212222221122122212111112112112111111111111111111111111111111", "positions_angstrom": [[3.831, 1.946, 10.192], [2.744, 7.603, 9.953], [5.714, 0.55, 12.832], [7.817, 4.798, 8.167], [0.963, 6.406, 11.397], [1.522, 1.25, 6.416], [5.402, 3.393, 7.91], [4.64, 0.647, 6.548], [7.592, 0.57, 11.113], [2.52, 8.545, 5.596], [4.198, 4.53, 9.974], [1.077, 5.396, 6.897], [4.252, 0.546, 9.539], [9.558, 6.74, 8.128], [8.636, 4.002, 7.011], [9.457, 0.886, 9.311], [2.706, 7.211, 14.182], [3.071, 0.876, 6.302], [10.462, 2.067, 8.77], [3.92, 7.914, 15.053], [1.318, 8.049, 14.334], [7.607, 6.829, 9.921], [4.281, 2.237, 14.328], [10.081, 5.66, 11.584], [9.912, 0.391, 12.016], [2.044, 7.61, 11.411], [6.317, 10.191, 11.586], [1.106, 8.886, 6.314], [0.746, 3.84, 16.469], [4.436, 5.568, 5.915], [0.708, 10.421, 5.854], [0.534, 2.669, 10.243], [4.964, 9.688, 5.914], [10.241, 6.297, 6.709], [1.336, 2.779, 5.811], [8.097, 7.804, 11.129], [3.898, 3.333, 11.021], [6.9, 8.66, 11.932], [5.486, 2.165, 13.3], [9.111, 0.074, 10.665], [2.776, 5.686, 14.759], [9.521, 5.077, 10.181], [2.011, 4.146, 6.443], [1.392, 9.046, 11.568], [1.316, 8.785, 7.94], [4.153, 4.334, 8.395], [2.485, 3.701, 11.706], [5.995, 3.208, 6.386], [0.04, 7.7, 5.931], [4.352, 5.691, 7.536], [3.124, 7.266, 12.585], [8.96, 6.777, 12.119], [7.597, 3.036, 6.28], [9.241, 5.176, 6.042], [2.869, 10.255, 9.414], [0.961, 3.086, 11.801], [0.054, 5.137, 17.21], [9.753, 3.099, 7.752], [9.005, 8.961, 10.442], [5.626, 4.54, 5.521], [3.855, 8.33, 7.835], [4.02, 8.399, 6.206], [4.667, 7.1, 5.469], [5.421, 1.825, 5.782], [1.115, 1.322, 7.962], [5.193, 10.105, 10.464], [2.792, 3.655, 7.796], [5.012, 0.698, 8.132], [2.661, 8.774, 8.858], [3.067, 4.83, 5.401], [5.122, 3.14, 12.033], [8.626, 5.834, 9.097], [8.891, 10.109, 17.297], [6.842, 9.557, 20.377], [1.83, 1.938, 25.235], [2.324, 1.702, 16.558], [3.586, 6.308, 20.734], [2.138, 8.193, 21.136], [7.08, 8.336, 24.808], [1.828, 5.75, 23.713], [0.079, 8.337, 24.81], [0.08, 3.085, 24.81], [7.08, 6.863, 23.42], [8.779, 5.62, 21.662], [0.079, 9.587, 23.226], [0.096, 6.819, 20.247], [0.08, 1.614, 23.42], [5.33, 7.191, 25.234], [0.08, 4.337, 23.227], [7.457, 6.56, 17.606], [8.827, 9.63, 25.181], [8.968, 5.159, 16.838], [1.896, 5.611, 21.66], [3.747, 1.79, 18.944], [8.828, 1.938, 25.234], [3.773, 4.411, 19.969], [3.58, 8.336, 24.811], [7.078, 1.613, 23.42], [3.41, 0.285, 17.538], [5.328, 5.749, 23.712], [5.678, 5.778, 21.53], [1.931, 0.609, 21.562], [5.033, 0.583, 21.595], [5.801, 7.681, 17.304], [1.829, 7.189, 25.236], [-0.143, 9.602, 19.952], [5.328, 0.5, 23.71], [8.829, 7.189, 25.235], [4.759, 8.073, 21.134], [3.169, 6.755, 18.872], [3.577, 4.335, 23.229], [8.532, 9.23, 19.118], [7.079, 9.586, 23.224], [0.106, 4.877, 20.835], [3.577, 9.586, 23.227], [0.41, 1.613, 18.832], [1.827, 9.631, 25.184], [1.828, 0.5, 23.711], [0.079, 6.864, 23.421], [8.829, 0.501, 23.709], [5.329, 1.94, 25.235], [5.328, 4.381, 25.186], [7.122, 4.884, 19.096], [9.178, 3.244, 20.743], [7.079, 3.085, 24.81], [3.579, 1.613, 23.421], [0.307, 4.726, 18.8], [3.579, 6.862, 23.424], [7.077, 4.336, 23.227], [1.826, 4.38, 25.187], [7.379, 4.346, 20.939], [8.829, 5.75, 23.711], [6.797, 7.736, 21.288], [8.832, 0.745, 21.598], [9.286, 7.766, 17.972], [0.063, 8.301, 21.502], [3.516, 9.627, 21.035], [8.828, 4.379, 25.184], [7.506, 0.913, 18.919], [6.975, 0.958, 20.816], [5.33, 9.631, 25.183], [0.086, 1.553, 20.717], [7.193, 0.795, 16.842], [3.579, 3.085, 24.811], [6.071, 5.216, 16.69], [0.134, 1.031, 16.704], [6.022, 8.62, 15.368], [7.411, 7.397, 19.479], [4.015, 6.329, 16.802], [6.946, 2.703, 13.772], [6.068, 2.82, 20.664], [1.563, 9.68, 17.063], [1.378, 3.126, 20.792], [2.027, 3.266, 18.418], [7.296, 10.354, 15.03], [5.359, 3.633, 18.367], [7.885, 7.412, 15.661], [10.412, 4.265, 12.376], [3.214, 9.604, 19.112], [9.942, 8.272, 15.847], [8.723, 2.008, 15.846], [1.229, 10.27, 13.254], [1.36, 8.089, 18.654], [10.19, 10.322, 14.768], [7.507, 3.913, 15.611], [6.358, 2.549, 16.81], [8.666, 8.297, 21.693], [2.614, 3.471, 15.084], [3.568, 4.163, 17.034], [0.831, 6.546, 16.906], [8.564, 1.045, 13.798], [1.126, 2.078, 13.068], [3.637, 2.59, 21.223], [5.256, 10.424, 16.821]]}, "run_times": ["melt and quench of 2 cells with the learned potential PET-MAD, 64 runs (174 atoms): 2,160 to 6,438 s each on 4 vCPUs (AMD EPYC, Intel Xeon).", "r²SCAN relaxation in VASP, 128 runs (174 atoms): 1,332 to 7,507 s each on 16 vCPUs (AMD EPYC, Intel Xeon).", "HSE06 single point in VASP, 4 runs (174 atoms): 1,498 to 1,744 s each on 16 vCPUs (AMD EPYC)."]}